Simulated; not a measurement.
{"formula": "InW3O9", "space_group": "P6mm", "property": "magnetic ground state among collinear orders", "method": {"name": "r²SCAN+U (U = 3 eV on W)", "program": "dft", "known_error": "On oxides and halides with a U in our tests, it told rightly whether a magnet has a net moment or is an antiferromagnet in 158 of 184, missed measured ordered moments by 0.3 μB on average, and gave an order to 10 of 11 that really have none. Its competing phases and elements may have used any of our builds. Put on one zero, their energies agreed within 0.13 meV per atom in nine of ten, but about one magnetic run in fifty ended in another state."}, "notes": ["The moments are spins alone, and a site's is that within a sphere whose radius is about 0.4 of its atom's shortest bond.", "The values with spin–orbit coupling rest on a further run, with no atom moved and the spins started along c. All the others leave it out.", "The polarisation is averaged over about 0.1 eV."], "caution": "Some of these results are doubtful; see the notes after them.", "values": {"magnetic_order": "ferromagnetic", "kind_of_order_is_decided_in_this_method": false, "net_moment_μB_per_formula_unit": 0.35, "magnetisation_T": 0.023, "site_moments_μB": {"W": 0.07}, "spin_polarisation_at_fermi_level_percent": 8, "with_spin_orbit": {"net_spin_moment_μB_per_formula_unit": 0.29}, "without_it_on_the_same_k_points": {"net_spin_moment_μB_per_formula_unit": 0.69}}, "structure": {"cell": {"a": 7.409, "c": 3.803}, "sites": [["In", "1a", 0, 0, 0], ["W", "3c", 0.5, 0, 0.231], ["O", "3c", 0.5, 0, 0.7278], ["O", "6e", 0.2106, 0.7894, 0.226]], "relaxed_in": "r²SCAN+U (U = 3 eV on W)", "starting_structure": "a guess, made by putting other elements into another crystal's structure, and relaxing or resizing it with learned potentials"}, "ground_state": {"method": "r²SCAN+U", "program": "dft", "energy_above_hull_meV_per_atom": 49}, "notes_on_the_results": {"notes": ["In r²SCAN the crystal comes out with no moments instead.", "The magnetic order is undecided, since the lowest states are too close to rank with confidence. One of them has no moments, and the values are for another. The pairs that O bridges at over 140° are W–O–W at 3.70 Å (149°) and 3.80 Å (180°).", "This is the lowest state found from seven collinear starts. With the two compared states relaxed and with the full k-points, the best other state, which has no moments, lies 2.7 meV per W higher.", "The ground state's Fermi level lies about 1.3 eV above a gap of about 0.7 eV, with 1 electron between them for every 13 atoms.", "Its states at the Fermi level have no value with spin–orbit coupling, since the ground state and the further runs with it and without it don't all have the same net moment, which may or may not be the coupling's doing.", "The crystal comes out as a metal with its U, which suits insulators: a U favours moments, and an order of charges or orbitals that would open a gap can be missed."]}}